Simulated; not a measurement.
{"formula": "Re3B", "space_group": "Cmcm", "property": "the elastic constants, and the bulk, shear and Young's moduli", "method": {"name": "small strains, starting from the crystal as relaxed in rev-vdW-DF2", "program": "VASP 6.6.1", "run_in": "rev-vdW-DF2", "as_run": ["VASP strained the relaxed crystal, in rev-vdW-DF2."], "by_quantity": ["elastic constant C₁₁, elastic constant C₁₂, elastic constant C₁₃, elastic constant C₃₃, elastic constant C₄₄, elastic constant C₆₆: rev-vdW-DF2; from a calculation that gave no moduli"], "in_general": "The cell is strained slightly along each independent direction, its atoms are relaxed, and the elastic constants are read from the stresses, in the ground state's own method and magnetic order. The moduli are Hill's means for a dense polycrystal at 0 K. They say how a perfect crystal gives at first, and nothing of when it yields or breaks. Our DFT code, VASP or ABINIT gives the forces and stresses, and our own scripts fit the constants to them. Outside our DFT code they also relax the atoms, and they correct VASP's stress for its cutoff.", "caveats": ["This is the usual orthorhombic Re₃B. A monoclinic form has been made under high pressure, of which we have no coordinates."]}, "notes": ["VASP strained the relaxed crystal, in rev-vdW-DF2."], "caution": "Some of these results are doubtful; see the notes after them.", "values": {"bulk_modulus_in_GPa": null, "shear_modulus_in_GPa": null, "Young's_modulus_in_GPa": null}, "structure": {"cell": {"a": 2.896, "b": 9.379, "c": 7.311}, "sites": [["Re", "4c", 0, 0.0753, 0.25], ["Re", "8f", 0, 0.3671, 0.065], ["B", "4c", 0, 0.7544, 0.25]], "relaxed_in": "rev-vdW-DF2", "starting_structure": "a measured one from the Crystallography Open Database"}, "notes_on_the_results": {"notes": ["Elastic constants in GPa (atoms relaxed under strains of about 2%, x along a and y in the plane of a and b): C₁₁ = 598, C₁₂ = 271, C₁₃ = 266, C₂₂ = 592, C₂₃ = 283, C₃₃ = 561, C₄₄ = −53.1, C₅₅ = 247, C₆₆ = 235.", "The crystal is mechanically unstable, and has no moduli: the strain ε₄ lowers its energy.", "A strain moves atoms by up to 0.10 Å, so a constant may depend on the strain's size."], "on_the_method": {"caveats": ["The crystal is mechanically unstable, and has no moduli: the strain ε₄ lowers its energy."]}}, "run_times": {"this_calculation": ["The learned potential PET-OMat, finite-difference Hessian to precondition DFT's relaxation, 7 runs (8 atoms): 8 to 11 s each on 4 vCPUs (AMD EPYC), summing to 70 s.", "VASP, rev-vdW-DF2 relaxation in a fixed cell for the elastic constants, 7 runs (8 atoms, 5,290 k-points): from 20 min (3 steps) to 1.9 h (5 steps) on 16 vCPUs, summing to 8.7 h.", "VASP, rev-vdW-DF2 single point for the elastic constants (8 atoms, 5,290 k-points): 10 min on 16 vCPUs (Intel Xeon).", "Together these used 142 vCPU-hours."]}}